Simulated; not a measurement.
{"formula": "SrBr3", "space_group": "Pmmn", "property": "one free layer's structure and bands, and the energy to peel it off the crystal", "method": {"name": "r²SCAN+rVV10", "program": "dft", "known_error": "In our tests its exfoliation energies lay within the wide scatter of measurements for three crystals and 35% under the one measurement for a fourth, and of gapless layers only graphene has been compared, whose work function it put 0.3 eV too low."}, "notes": ["The layer's values leave out spin–orbit coupling.", "The shortest contact between the crystal's layers is Br–Br.", "The layer was relaxed with about 14 Å of vacuum between its images, keeping its symmetry, and wasn't tested for distortions or unstable vibrations. Its cell is converged to about 0.3% by its stress, with any steps made between relaxations in fixed cells.", "The space group and the ground state are the bulk crystal's, as are the sizes of the errors in the later notes, though their warnings about the method hold for the layer too."], "caution": "Some of these results are doubtful; see the notes after them.", "structure": {"free_layer": {"layer_group_in_its_standard_setting": "pmmn", "cell": {"a": 4.449, "b": 5.751, "gamma": 90.0}, "columns": ["element", "x", "y", "height_Å"], "atoms": [["Sr", 0.75, 0.25, -1.715], ["Sr", 0.25, 0.75, 1.715], ["Br", 0.25, 0.5021, -3.397], ["Br", 0.25, 0.9979, -3.397], ["Br", 0.75, 0.75, -0.463], ["Br", 0.25, 0.25, 0.463], ["Br", 0.75, 0.0021, 3.397], ["Br", 0.75, 0.4979, 3.397]], "relaxed_in": "r²SCAN+rVV10"}, "bulk_crystal": {"origin_choice": 2, "cell": {"a": 4.48, "b": 5.744, "c": 9.964}, "sites": [["Sr", "2a", 0.25, 0.25, 0.1714], ["Br", "2b", 0.25, 0.75, 0.0461], ["Br", "4e", 0.25, 0.0022, 0.6619]], "relaxed_in": "r²SCAN+rVV10", "starting_structure": "a calculated one from the Alexandria database"}}, "values": {"exfoliation_energy_meV_per_Å2": 11.3, "exfoliation_energy_meV_per_atom": 36, "exfoliation_energy_from_a_better_stacking_meV_per_Å2": 14.4, "layer_band_gap_eV": 0.0, "layer_states_at_fermi_level_per_eV_per_atom": 0.11, "layer_work_function_eV": 6.15, "layer_magnetic_order": "none", "layer_thickness_between_outermost_nuclei_Å": 6.79, "layer_strain_when_freed_percent": {"least": -0.7, "greatest": 0.1}, "layer_spacing_in_the_crystal_Å": 9.96, "shortest_contact_between_layers_Å": 3.93}, "ground_state": {"method": "r²SCAN+rVV10", "program": "dft", "energy_above_hull_meV_per_atom": 33, "magnetic_order": "none"}, "notes_on_the_results": {"notes": ["By an estimate from runs of rigid layers, the crystal would gain 3.2 meV/Å² by sliding its layers to another stacking.", "The remaining notes are on the crystal's structure and ground state.", "Another structure of this formula, one from Alexandria in space group P2_1/m, lies 9 meV per atom below the crystal.", "In our runs, under 1% of the halogen-rich crystals that began from a measured structure were metals without moments. So the real crystal may distort, split its valences or take moments, and have a gap, though HSE06 seldom opened one in such a metal's own structure."]}, "run_times": {"this_property": ["r²SCAN+rVV10 single point, 25 runs (8 atoms, 910 k-points): 11 to 52 s each on 16 vCPUs, summing to 12 min.", "r²SCAN+rVV10 single point, 2 runs (8 atoms, 130 k-points, cell with vacuum): 42 to 51 s each on 4 vCPUs (Intel Xeon).", "r²SCAN+rVV10 relaxation in a fixed cell, 4 runs (8 atoms, 130 k-points, cell with vacuum, 4 steps): 13 to 19 s each on 16 vCPUs, summing to 68 s.", "r²SCAN+rVV10 single point with band energies (8 atoms, 130 k-points, bands at 111 k-points, cell with vacuum): 22 s on 16 vCPUs (Intel Xeon).", "Together these used 3.7 vCPU-hours."]}}